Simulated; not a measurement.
{"formula": "ScAu2Al4", "space_group": "Pnma", "property": "orbital make-up of the electronic states", "method": {"name": "r²SCAN, with Löwdin's projections of the states", "program": "our DFT code", "known_error": "In our tests on 61 crystals, our DFT code and VASP agreed within 0.05 eV on a centre and 1 point on a share nine times in ten, but another choice of orbitals often changes a share by 10 to 60% of itself, and typically moves a centre by 0.1 eV, or by 0.3 for an early metal's d and 0.7 for a metal's p."}, "notes": ["Our DFT code projects the states on free atoms' orbitals, made orthogonal by Löwdin's method, and our own script averages over energy, so counts and shares are approximate.", "A shell's centre is the mean energy of the middle 80% of its filled states, over all its element's atoms, and its marks are the means around their 10% and 90% points. Its count includes its share of the bonds, so a formally empty shell has one too.", "Energies are from the Fermi level, and states are counted down to −12 eV, or −17 for Sc 3d and Al 3p. A shell may have gaps between its marks, so its centre is a mean and needn't be a level. Weight in a distant band can pull a mark far out, and the centre too.", "Densities of states are of both spins, and are converged to about 5%, except beside narrow peaks and in dips. Those at the Fermi level are averaged over about 0.1 eV, so beside a steep edge they take in its tail.", "The rest of the states lies in shells that aren't named, such as most elements' outer s, or in no orbital, as between the atoms. Most metals' empty p shells aren't projected on, so their neighbours' counts and shares take in part of that weight.", "The d shell of Sc is wide enough to take in part of the neighbours' states, so its weight in the filled states and at the Fermi level can be too high.", "These states are calculated without spin–orbit coupling, which would split Au 5d."], "values": {"filled_shells": {"Sc 3d": {"electrons_per_atom": 2.0, "centre_eV": -1.96, "lower_mark_eV": -6.3, "upper_mark_eV": -0.3}, "Au 5d": {"electrons_per_atom": 9.5, "centre_eV": -6.34, "lower_mark_eV": -7.3, "upper_mark_eV": -5.0}, "Al 3p": {"electrons_per_atom": 2.3, "centre_eV": -3.85, "lower_mark_eV": -8.2, "upper_mark_eV": -0.8}}, "states_at_the_fermi_level_per_eV_per_atom": 0.26, "mean_states_per_eV_per_atom_in_ranges_from_the_fermi_level": {"−1.5 to 0 eV": 0.37, "−0.3 to 0 eV": 0.29, "0 to 0.3 eV": 0.22, "0 to 1.5 eV": 0.39}, "shares_at_the_fermi_level_percent": {"Al 3p": 40, "Sc 3d": 36, "Au 5d": 4, "the rest": 20}, "states_at_the_fermi_level_per_eV_per_atom_of_its_element": {"Sc 3d": 0.66, "Au 5d": 0.041, "Al 3p": 0.18}}, "structure": {"cell": {"a": 16.788, "b": 4.201, "c": 6.948}, "sites": [["Sc", "4c", 0.142, 0.25, 0.023], ["Au", "4c", 0.2169, 0.25, 0.551], ["Au", "4c", 0.4632, 0.25, 0.7493], ["Al", "4c", 0.0648, 0.25, 0.4702], ["Al", "4c", 0.3087, 0.25, 0.2511], ["Al", "4c", 0.3151, 0.25, 0.8403], ["Al", "4c", 0.4647, 0.25, 0.3747]], "relaxed_in": "r²SCAN", "starting_structure": "a calculated one from the Alexandria database"}, "ground_state": {"method": "r²SCAN", "program": "our DFT code", "energy_above_hull_meV_per_atom": 22, "magnetic_order": "none"}, "notes_on_the_results": {"notes": ["Within 1.5 eV of the Fermi level the density of states, per eV and atom and averaged over about 0.1 eV, is highest (0.80) at +1.15 eV. Within 1.5 eV of the Fermi level it is lowest (0.11) at +0.65 eV."]}, "run_times": {"this_property": ["Our DFT code, r²SCAN single point with density of states (28 atoms, 135 k-points, 640-point k-mesh for the density of states): 1.9 min on 16 vCPUs (Intel Xeon)."]}}